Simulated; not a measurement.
{"formula": "SrNb(BO3)2", "space_group": "P-1", "property": "effective masses", "method": {"name": "r²SCAN without spin–orbit coupling or phonons, as the bare bands' conductivity masses, averaged over each edge's carriers at 300 K", "program": "The DFT code and BoltzTraP2 26.3.1"}, "notes": ["A carrier's mass is the harmonic mean over directions.", "The distance to the next band is the least at one k-point, among the states within 0.1 eV of the edge.", "A density-of-states mass is that of one band with both spins which would hold as many carriers.", "The moments are held in their order, which a real crystal may have lost at 300 K. Another order, even of nearly the same energy, can halve or double a heavy mass.", "Coordinates of k are in the reciprocal axes of the conventional cell.", "The remaining notes are on the crystal's structure and ground state.", "r²SCAN can choose the wrong magnetic order, or give one to a crystal that really has none."], "caution": "Some of these results are doubtful; see the notes after them.", "values": {"electron_mass_mₑ": 4.0, "electron_masses_by_direction_mₑ": {"at 3° from b": 1.9, "at 18° from the normal to the bc plane": 5.0, "at 5° from the normal to the ab plane": 49}, "electron_density_of_states_mass_mₑ": 3.6, "effective_density_of_conduction_states_at_300_K_per_cm3": 1.7e+20, "conduction_bottom_at": "Γ", "distance_to_the_next_conduction_band_of_its_spin_eV": 0.05, "distance_to_the_conduction_bottom_of_the_other_spin_eV": 0.48, "hole_mass_mₑ": 6.5, "hole_masses_by_direction_mₑ": {"at 19° from [1−11]": 3.5, "at 10° from [1−1−1]": 6.8, "at 16° from [11−1]": 30}, "hole_density_of_states_mass_mₑ": 6.2, "effective_density_of_valence_states_at_300_K_per_cm3": 3.9e+20, "valence_top_at": "near k = (0.36, −0.09, 0.07)", "distance_to_the_next_valence_band_of_its_spin_eV": "over 3", "distance_to_the_valence_top_of_the_other_spin_eV": "over 3"}, "structure": {"cell": {"a": 4.942, "b": 4.985, "c": 6.171, "alpha": 66.95, "beta": 89.84, "gamma": 61.45}, "sites": [["Sr", "1a", 0, 0, 0], ["Nb", "1f", 0.5, 0, 0.5], ["B", "2i", 0.2344, 0.52, 0.7147], ["O", "2i", 0.0612, 0.4288, 0.2798], ["O", "2i", 0.296, 0.7664, 0.711], ["O", "2i", 0.4812, 0.2206, 0.7287]], "relaxed_in": "r²SCAN", "starting_structure": "a calculated one from the Alexandria database"}, "ground_state": {"method": "r²SCAN", "program": "dft", "energy_above_hull_meV_per_atom": 71, "magnetic_order": "ferromagnetic", "kind_of_order_is_decided_in_this_method": false}, "notes_on_the_results": {"notes": ["Holes, whose edge lies at a point near k = (0.36, −0.09, 0.07): 3.53 mₑ at 19° from [1−11], 6.80 at 10° from [1−1−1] and 29.5 at 16° from [11−1], with a harmonic mean of 6.46. Their density-of-states mass, that of one band with both spins which would hold as many carriers as all their valleys do, is 6.25 mₑ. At the edge's own wavevector, the next band of its spin lies 3.72 eV lower. Among the states within 0.1 eV of the edge, that vertical distance falls to about 3.54 eV. The other spin's edge lies about 3.49 eV lower.", "HSE06 puts the valence top at zone-boundary point k = (0.5, 0, 0), so the holes' masses may differ from these.", "The gap of these bands, 0.56 eV, is well under HSE06's, 1.92, but HSE06 can overstate the gaps of such compounds, so either may be the nearer.", "The real crystal may be a metal, without these band edges.", "The remaining notes are on the crystal's structure and ground state.", "The magnetic order is undecided, since the lowest states are too close to rank with confidence.", "The gap depends on the order: in r²SCAN and on the same k-points, another state, with opposed spins and no net moment, has a gap that is 0.07 eV wider.", "Without a U, the gap in r²SCAN of a compound with moments on an open d shell can be several times too narrow."], "on_the_method": {"known_error": "We have no test on magnets or on bands as narrow as its electrons' and holes', whose masses depend strongly on the functional, and whose real carriers often hop as small polarons."}}, "run_times": {"this_property": ["r²SCAN single point with band energies, 5 runs (10 atoms, 384 k-points, spin-polarised): from 14 s (bands at 1 k-point) to 21 s (bands at 320 k-points) on 16 vCPUs (AMD EPYC), summing to 83 s.", "BoltzTraP2, band interpolation and Boltzmann transport (10 atoms, 4 bands, 506 irreducible k-points): 7 s on 4 vCPUs (AMD EPYC).", "Together these used 23 vCPU-minutes."]}}